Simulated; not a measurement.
{"formula": "Zn3Mn6O16", "space_group": "P2_1", "property": "band gap", "method": {"name": "HSE06, without phonons or spin–orbit coupling", "program": "dft", "known_error": "In our tests on 44 magnetic insulators of 3d metals, HSE06 missed the measured gap, mostly an edge of absorption, by 0.7 eV on average, and was usually too wide."}, "notes": ["The least direct gap is taken within one spin.", "HSE06's band edges were sought on its k-mesh, at points where the ground state's bands lie at or near their edges, and where its own levels pointed to a narrower gap. So a place that symmetry doesn't fix is usually taken from those bands, and is only rough.", "HSE06 can hold up moments and open a false gap in a compound that is really a metal, as many with one d electron or a mixed valence are.", "Coordinates of k are in the reciprocal axes of the conventional cell.", "The remaining notes are on the crystal's structure and ground state.", "r²SCAN+U can choose the wrong magnetic order, or give one to a crystal that really has none."], "structure": {"cell": {"a": 8.176, "b": 8.146, "c": 8.16, "beta": 90.76}, "sites": [["Zn", "2a", 0.0069, 0, 0.2455], ["Zn", "2a", 0.2498, 0.2399, 0.0062], ["Zn", "2a", 0.2616, 0.7517, 0.507], ["Mn", "2a", 0.1238, 0.3701, 0.3759], ["Mn", "2a", 0.1293, 0.6179, 0.1272], ["Mn", "2a", 0.1256, 0.1209, 0.6289], ["Mn", "2a", 0.3734, 0.6189, 0.8802], ["Mn", "2a", 0.3759, 0.8651, 0.1239], ["Mn", "2a", 0.372, 0.3639, 0.6185], ["O", "2a", 0.0979, 0.1322, 0.8576], ["O", "2a", 0.1092, 0.8958, 0.6163], ["O", "2a", 0.1152, 0.6085, 0.3654], ["O", "2a", 0.1151, 0.1454, 0.3962], ["O", "2a", 0.1314, 0.3592, 0.6145], ["O", "2a", 0.1342, 0.3862, 0.1517], ["O", "2a", 0.1438, 0.6056, 0.9022], ["O", "2a", 0.153, 0.851, 0.1389], ["O", "2a", 0.3451, 0.1473, 0.6463], ["O", "2a", 0.3515, 0.3819, 0.4072], ["O", "2a", 0.3613, 0.6309, 0.1139], ["O", "2a", 0.3579, 0.5959, 0.6549], ["O", "2a", 0.3866, 0.38, 0.8663], ["O", "2a", 0.3889, 0.8393, 0.8988], ["O", "2a", 0.3959, 0.0923, 0.1159], ["O", "2a", 0.4052, 0.8579, 0.3575]], "relaxed_in": "r²SCAN+U (U = 1.7 eV on Mn)", "starting_structure": "a calculated one from the Materials Project"}, "values": {"band_gap_eV": 1.46, "gap_type": "indirect, but nearly direct", "valence_top_at": "zone-boundary point k = (0, 0.5, 0)", "conduction_bottom_at": "zone-boundary point k = (0.5, 0, 0)", "least_direct_gap_eV": 1.48, "least_direct_gap_at": "near k = (0, 0.35, 0)", "sizes_of_the_largest_moments_within_atomic_spheres_μB": {"Mn": 2.58, "O": 0.68}}, "ground_state": {"method": "r²SCAN+U", "program": "dft", "energy_above_hull_meV_per_atom": 104, "band_gap_eV": 0.22, "magnetic_order": "ferromagnetic"}, "notes_on_the_results": {"notes": ["Both edges belong to the majority spin."]}, "run_times": {"this_property": ["HSE06 single point with band energies, 2 runs (50 atoms, 16 k-points, bands at 9 k-points, spin-polarised): 4.6 to 6.4 min each on 32 vCPUs (Intel Xeon)."]}}